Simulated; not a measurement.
{"formula": "FeB2O4", "space_group": "P-1", "property": "lattice thermal conductivity", "of": {"temperature_K": 300}, "method": {"name": "the phonons' Boltzmann equation with three-phonon, four-phonon and isotope scattering but none by spins, and wave-like tunnelling between branches, on forces from r²SCAN+U", "program": "The DFT code, phono3py 4.13 and FourPhonon 1.3, with our own scripts for the force constants", "known_error": "In our test of r²SCAN near 300 K on 44 crystals that are bonded in three dimensions, it lay typically 13% above single crystals' measured values and 50% above polycrystals', and one in ten was off by a factor of 2. None of those was a metal or a magnet, or held hydrogen."}, "notes": ["Those differ slightly, which adds to the error of any difference between the runs, and can by itself fail a check.", "The crystal is taken as perfectly ordered, and any mixing of its elements on one kind of site, as in a solid solution, would usually lower the conductivity, and greatly if their masses differ widely.", "The conductivity is a mean over directions, for the perfect lattice as it is at 0 K, whether or not that survives to this temperature.", "The force constants were fitted to the forces in 70 randomly displaced supercells, with Born charges found by perturbation theory with PBEsol+U, on the crystal as relaxed in that, with a U of 3.5 eV on Fe.", "The forces are those of the antiferromagnetic state that was calculated, at 0 K. Heat that the spins carry is left out, and so is their scattering of phonons. That scattering would lower the lattice's part, above all where the spins are disordered. In our test at 300 K, MnF₂, MnO and MnTe, and NiO and Fe₂O₃ with a U, came out at 0.7 to 1.4 times their measured conductivities, but Cr₂O₃ at 3.4 times.", "The strongest bonds set the cubic forces' share, which says little of a loosely held atom.", "The carriers' medians are weighted by the heat that each mode carries, and that of the free path needn't be the product of the other two. These medians follow whichever modes still carry the heat, so more scattering can raise them.", "The carriers' speed along a direction is only its part that way, and the figures that name no direction are of the mean.", "Branches are counted from the lowest at each wavevector.", "The phonons' mesh has 567 wavevectors, and a listed mode's share of the heat is that of all its equivalent wavevectors together. The modes nearest Γ also stand for the longer waves that the mesh misses, so their shares, and those of the lowest frequencies, depend on the mesh.", "Tunnelling between branches is in the conductivity, and is left out of the shares of the heat and of the medians.", "The grains' walls are taken to scatter every phonon. The values by axis within one grain have the bulk crystal's tunnelling.", "An element's sites are numbered in the order in which the structure lists them.", "The heat capacity and the diffusivity too are the vibrations' alone.", "Wavevectors q are in the reciprocal axes of the conventional cell.", "The remaining notes are on the crystal's structure and ground state.", "In our tests on oxides, the gap in r²SCAN with a U missed measured ones by 0.5 eV on average, and was about as often too wide as too narrow.", "r²SCAN+U can choose the wrong magnetic order, or give one to a crystal that really has none.", "With a U, an order of the d orbitals can distort a crystal far more than it really does."], "caution": "The crystal's structure or ground state is in some doubt; see the notes after the results.", "structure": {"cell": {"a": 4.434, "b": 5.5, "c": 5.569, "alpha": 61.46, "beta": 74.77, "gamma": 74.45}, "sites": [["Fe", "2i", 0.245, 0.3428, 0.1626], ["B", "2i", 0.1225, 0.0789, 0.797], ["B", "2i", 0.379, 0.7047, 0.4184], ["O", "2i", 0.0211, 0.7976, 0.9957], ["O", "2i", 0.038, 0.7773, 0.4403], ["O", "2i", 0.4626, 0.0532, 0.728], ["O", "2i", 0.4785, 0.5084, 0.6975]], "relaxed_in": "r²SCAN+U (U = 2.5 eV on Fe)", "starting_structure": "a calculated one from the Materials Project"}, "values": {"conductivity_W_per_m_K": 13, "conductivity_by_axis_W_per_m_K": {"a": 19, "b": 11, "c": 10}, "principal_conductivities_W_per_m_K": [8.3, 12, 19], "isotopically_pure_conductivity_W_per_m_K": 13, "conductivity_in_100_nm_grains_W_per_m_K": 9.2, "conductivity_by_axis_within_one_100_nm_grain_W_per_m_K": {"a": 13, "b": 7.3, "c": 7.1}, "frequency_below_which_heat_is_carried_in_100_nm_grains_cm-1": {"50%": 161, "90%": 566}, "percent_of_heat_by_the_lowest_three_branches_in_100_nm_grains": 51, "lattice_thermal_diffusivity_mm2_per_s": 4.6, "isochoric_heat_capacity_MJ_per_m3_K": 2.83, "heat_carriers": {"median_free_path_nm": 26, "median_speed_km_per_s": 4.3, "median_lifetime_ps": 5.6, "percent_of_heat_capacity_that_carries_half_the_heat": 1.4}, "heat_carriers_along_the_best_direction": {"median_speed_km_per_s": 3.8, "median_lifetime_ps": 5.5, "percent_of_heat_capacity_that_carries_half_the_heat": 0.89}, "heat_carriers_along_the_worst_direction": {"median_speed_km_per_s": 2.6, "median_lifetime_ps": 8.0, "percent_of_heat_capacity_that_carries_half_the_heat": 0.56}, "frequency_below_which_heat_is_carried_cm-1": {"50%": 115, "90%": 471}, "percent_of_heat_by_frequency_cm-1": {"0 to 100": 41, "100 to 200": 28, "200 to 300": 10, "300 to 400": 7, "400 to 500": 5, "500 to 600": 3, "600 to 700": 3, "over 700": 3}, "percent_of_heat_by_branch": {"1": 18, "2": 24, "3": 22, "4": 2, "5": 3, "6": 1, "7 to 42": 30}, "modes_that_carry_the_most_heat": [{"branch": 3, "at": "q = (1/9, 0, 0)", "equivalent_wavevectors": 2, "frequency_cm-1": 87, "speed_km_per_s": 9.5, "lifetime_ps": 25, "percent_of_heat": 4.2}, {"branch": 3, "at": "q = (1/9, 1/9, 0)", "equivalent_wavevectors": 2, "frequency_cm-1": 103, "speed_km_per_s": 9.1, "lifetime_ps": 19, "percent_of_heat": 2.6}, {"branch": 3, "at": "q = (0, 1/9, 1/7)", "equivalent_wavevectors": 2, "frequency_cm-1": 78, "speed_km_per_s": 8.1, "lifetime_ps": 18, "percent_of_heat": 2.2}, {"branch": 2, "at": "q = (0, 1/9, 0)", "equivalent_wavevectors": 2, "frequency_cm-1": 43, "speed_km_per_s": 5.7, "lifetime_ps": 38, "percent_of_heat": 2.0}, {"branch": 2, "at": "q = (0, 0, 1/7)", "equivalent_wavevectors": 2, "frequency_cm-1": 53, "speed_km_per_s": 5.5, "lifetime_ps": 33, "percent_of_heat": 1.9}, {"branch": 3, "at": "q = (1/9, 0, 1/7)", "equivalent_wavevectors": 2, "frequency_cm-1": 115, "speed_km_per_s": 9.0, "lifetime_ps": 14, "percent_of_heat": 1.9}, {"branch": 1, "at": "q = (1/9, 1/9, 1/7)", "equivalent_wavevectors": 2, "frequency_cm-1": 54, "speed_km_per_s": 5.1, "lifetime_ps": 36, "percent_of_heat": 1.8}, {"branch": 3, "at": "q = (1/9, 1/9, 1/7)", "equivalent_wavevectors": 2, "frequency_cm-1": 97, "speed_km_per_s": 8.9, "lifetime_ps": 12, "percent_of_heat": 1.8}], "heat_capacity_weighted_anharmonic_linewidth_percent_of_frequency": 1.1, "cubic_forces_at_classical_thermal_displacements_percent_of_harmonic": 11, "four_phonon_percent_of_heat_carrying_phonons_scattering": 7, "tunnelling_percent_of_conductivity": 3}, "ground_state": {"method": "r²SCAN+U", "program": "dft", "energy_above_hull_meV_per_atom": 17, "magnetic_order": "antiferromagnetic"}, "notes_on_the_results": {"notes": ["The direction of the lowest principal value lies 35° from c.", "The conductivity would be 8% higher without four-phonon scattering, and unchanged in the relaxation-time approximation.", "Our own correction for the longest sound waves, which phono3py's mesh samples poorly, gives 14% of the conductivity.", "Tunnelling isn't calculated again for the mean values without four-phonon scattering, with one isotope of each element and in grains, but is held at 0.44 W/(m K).", "By the fitted force constants, the lowest optical mode at Γ is 162 cm⁻¹, with 96% of its kinetic energy on Fe; and the lowest mode of the waves that double the cell, at q = (0, 1/2, 1/2), is 95 cm⁻¹, with 53% of its kinetic energy on O (15% on O4 and 13% on O1), 31% on Fe and 17% on B.", "A separate calculation of its harmonic spectrum, by frozen waves, found no imaginary mode at its own wavevectors.", "The remaining notes are on the crystal's structure and ground state.", "The crystal's relaxation began in space group C2/c with 14 atoms in the primitive cell, and didn't keep that symmetry.", "Against the structure on which the magnetic orders were first compared, the lowest one's relaxation strains the crystal by up to 1.3% and shifts atoms by up to 0.05 Å."]}, "run_times": {"this_property": ["Drawing of randomly displaced supercells: 4 s on 4 vCPUs (Intel Xeon).", "r²SCAN+U single point, 5 runs (2×2×2 k-mesh, spin-polarised): from 7 s to 14 s (both of those: 140 atoms) on one H100 GPU, summing to 50 s.", "r²SCAN+U single point, 29 runs (spin-polarised): from 71 s (84 atoms, 6 k-points) to 8.3 min (140 atoms, 2×2×2 k-mesh) on 16 vCPUs, summing to 92 min.", "r²SCAN+U single point, 39 runs (spin-polarised): from 2.7 min (140 atoms, 4 k-points) to 21 min (112 atoms, 4 k-points) on 4 vCPUs, summing to 5.4 h.", "r²SCAN+U single point (112 atoms, 6 k-points, spin-polarised): 41 min on 16 vCPUs (AMD EPYC).", "PBEsol+U single point, 3 runs (28 atoms, spin-polarised): from 9 s (48 k-points) to 40 s (210 k-points) on 16 vCPUs (AMD EPYC), summing to 63 s.", "PBEsol+U search for the lowest filling of the orbitals (28 atoms, 12 k-points, spin-polarised, light settings): 75 s on 4 vCPUs (AMD EPYC).", "PBEsol+U relaxation (28 atoms, 48 k-points, spin-polarised, 6 steps): 15 s on 16 vCPUs (AMD EPYC).", "PBEsol+U single point with band energies, 2 runs (28 atoms, 210 k-points, spin-polarised): 26 s (bands at 38 k-points) and 53 s (bands at 190 k-points) on 16 vCPUs (AMD EPYC).", "PBEsol+U DFPT permittivity and Born charges with their ground state (28 atoms, 48 k-points, spin-polarised): 5.2 min on 16 vCPUs (AMD EPYC).", "phono3py and FourPhonon, phonon Boltzmann transport with three-phonon scattering and randomly sampled four-phonon processes, after a fit of force constants to given forces (14 atoms, 567 three-phonon q-points): 8.7 min on 16 vCPUs (AMD EPYC).", "Together these used 61 vCPU-hours and 50 s of an H100."]}}